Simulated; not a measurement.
{"formula": "VCoSi", "space_group": "F-43m", "property": "phonon spectrum", "method": {"name": "harmonic phonons by finite displacements in r²SCAN", "program": "The DFT code for the forces and phonopy 4.13 for the interpolation, with our own scripts for the force constants and sums", "known_error": "In our tests of r²SCAN on insulators without moments, the highest optical frequency at Γ, without any longitudinal shift, was typically 1.3% from the measured one (91 crystals) and the entropy at 298 K 1.2% (62), with nine in ten within about 6 and 4%, but one soft polar mode was 30% too low."}, "notes": ["The force constants are from frozen waves at 8 distinct wavevectors, on a superlattice that is at least 15 Å across.", "The LO–TO splitting is from Born charges and ε∞ found by perturbation theory with r²SCAN.", "The optical frequencies at Γ are without the shift of the longitudinal modes.", "The sums over the modes are given whether or not the crystal survives to each temperature, and leave out anharmonicity and thermal expansion.", "An instability between the calculated wavevectors could be missed, as could a weak one to a uniform strain.", "The Debye temperature is that of a Debye spectrum with the same mean frequency, and can lie far from the usual one, which rests on the sound waves.", "The dispersion's lines are in the reciprocal axes of the conventional cell, and run from Γ up to the wave that doubles the primitive cell. A point with * is interpolated, which is least sure for the lowest branches, and can make a real mode imaginary. At ζ = 0 the longitudinal modes have their shift for that direction.", "The remaining notes are on the crystal's structure and ground state.", "r²SCAN puts the magnetic metals Cr, Fe and Co too low in energy beside many of their compounds, so one that has been made can seem unstable, most of all where that element is among its competing phases.", "In an intermetallic compound, boride, carbide or silicide of a transition metal, the gap in r²SCAN can be too wide as well as too narrow."], "structure": {"cell": {"a": 5.381}, "sites": [["V", "4a", 0, 0, 0], ["Co", "4c", 0.25, 0.25, 0.25], ["Si", "4b", 0.5, 0.5, 0.5]], "relaxed_in": "r²SCAN", "starting_structure": "a calculated one from the Open Quantum Materials Database"}, "values": {"has_imaginary_modes": false, "highest_frequency_cm-1": 426, "optical_frequencies_at_gamma_cm-1": [307, 307, 307, 373, 373, 373], "highest_longitudinal_frequency_at_gamma_cm-1": 422, "frequencies_at_zone_boundary_cm-1": {"L": [188, 188, 281, 281, 295, 331, 372, 372, 376], "X": [204, 213, 213, 254, 254, 329, 395, 395, 420]}, "dispersion_cm-1": {"(ζ, 0, 0)": {"ζ = 0": [0, 0, 0, 307, 307, 343, 373, 373, 422], "ζ = 1/4*": [69, 69, 118, 307, 307, 330, 373, 373, 423], "ζ = 1/2": [132, 132, 213, 295, 300, 300, 379, 379, 426], "ζ = 3/4*": [184, 184, 224, 276, 276, 305, 390, 390, 424], "ζ = 1": [204, 213, 213, 254, 254, 329, 395, 395, 420]}, "(ζ, ζ, 0)": {"ζ = 0": [0, 0, 0, 307, 307, 343, 373, 373, 422], "ζ = 1/4*": [93, 98, 165, 300, 305, 338, 374, 375, 413], "ζ = 1/2": [177, 181, 257, 275, 280, 326, 376, 378, 408], "ζ = 3/4*": [210, 221, 238, 249, 270, 306, 386, 394, 419], "ζ = 1": [204, 213, 213, 254, 254, 329, 395, 395, 420]}, "(ζ, ζ, ζ)": {"ζ = 0": [0, 0, 0, 307, 307, 343, 373, 373, 422], "ζ = 1/8*": [59, 59, 106, 305, 305, 344, 373, 373, 417], "ζ = 1/4": [116, 116, 198, 300, 300, 342, 373, 373, 404], "ζ = 3/8*": [165, 165, 265, 290, 290, 336, 372, 372, 387], "ζ = 1/2": [188, 188, 281, 281, 295, 331, 372, 372, 376]}}, "density_of_states": {"bin_width_cm-1": 25, "percent_of_modes": [0, 0, 0, 1, 1, 2, 4, 7, 10, 6, 11, 13, 9, 3, 8, 15, 10, 0]}, "mean_frequency_cm-1": 293, "mean_frequency_by_element_cm-1": {"V": 272, "Co": 264, "Si": 344}, "debye_temperature_of_the_mean_frequency_K": 562, "widest_gap_cm-1": 27, "branch_groups": [{"branches": 6, "range_cm-1": [0, 344], "kinetic_energy_percent": {"Co": 43, "V": 43, "Si": 15}}, {"branches": 3, "range_cm-1": [371, 426], "kinetic_energy_percent": {"Si": 71, "V": 15, "Co": 14}}], "zero_point_energy_meV_per_atom": 54.5, "vibrational_free_energy_meV_per_atom": {"50 K": 54, "100 K": 54, "200 K": 46, "298 K": 30, "600 K": -59, "1000 K": -234}, "vibrational_entropy_J_per_K_mol_atoms": {"50 K": 0.4, "100 K": 3.2, "200 K": 12.0, "298 K": 19.7, "600 K": 35.6, "1000 K": 47.9}, "isochoric_heat_capacity_J_per_K_mol_atoms": {"50 K": 1.4, "100 K": 7.7, "200 K": 17.3, "298 K": 21.0, "600 K": 23.9, "1000 K": 24.5}, "isochoric_specific_heat_at_298_K_J_per_g_K": 0.456, "mean_on_site_force_constant_N_per_m": {"V": 239, "Co": 262, "Si": 206}, "rms_displacement_along_one_axis_at_298_K_Å": {"V": 0.056, "Co": 0.054, "Si": 0.061}, "rms_displacement_along_one_axis_at_0_K_Å": {"V": 0.037, "Co": 0.035, "Si": 0.044}}, "ground_state": {"method": "r²SCAN", "program": "dft", "energy_above_hull_meV_per_atom": 20, "magnetic_order": "none"}, "notes_on_the_results": {"notes": ["The zone's boundary is listed only where a wave doubles the cell. The softest mode there has 64% of its kinetic energy on Co, 25% on V and 11% on Si, and moves the atoms mostly across the wavevector. Co moves furthest.", "The remaining notes are on the crystal's structure and ground state.", "The crystal lies 20 meV per atom above another structure of this formula, a measured one (COD 8102916) in space group Pnma."]}, "run_times": {"this_property": ["r²SCAN single point, 3 runs (3 atoms, 12×12×12 k-mesh): 5 to 23 s each on 4 vCPUs (Intel Xeon), summing to 51 s.", "r²SCAN single point, 21 runs: from 6 s (6 atoms, 864 k-points) to 68 s (12 atoms, 432 k-points) on 16 vCPUs, summing to 11 min.", "r²SCAN DFPT permittivity and Born charges with their ground state (3 atoms, 8×8×8 k-mesh, further k-points of its own for the field's response): 11 s on 4 vCPUs (Intel Xeon).", "phonopy, phonon spectrum and thermal properties from given force constants (3 atoms): 2 s on 4 vCPUs (Intel Xeon).", "phonopy, phonon density of states from given force constants (3 atoms): 2 s on 4 vCPUs (Intel Xeon).", "phonopy, phonon dispersion from given force constants (3 atoms): 1 s on 4 vCPUs (Intel Xeon).", "Together these used 3.0 vCPU-hours."]}}